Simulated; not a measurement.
{"formula": "NiVTe4", "space_group": "C2/m", "property": "orbital make-up of the electronic states", "method": {"name": "r²SCAN+rVV10, with Löwdin's projections of the states", "program": "our DFT code", "known_error": "In our tests on 61 crystals, our DFT code and VASP agreed within 0.05 eV on a centre and 1 point on a share nine times in ten, but another choice of orbitals often changes a share by 10 to 60% of itself, and typically moves a centre by 0.1 eV, or by 0.3 for an early metal's d and 0.7 for a metal's p."}, "notes": ["Our DFT code projects the states on free atoms' orbitals, made orthogonal by Löwdin's method, and our own script averages over energy, so counts and shares are approximate.", "A shell's centre is the mean energy of the middle 80% of its filled states, over all its element's atoms, and its marks are the means around their 10% and 90% points. Its count includes its share of the bonds, so a formally empty shell has one too.", "Energies are from the Fermi level, and states are counted down to −12 eV, or −17 for V 3d, Te 5s and Te 5p. A shell may have gaps between its marks, so its centre is a mean and needn't be a level. Weight in a distant band can pull a mark far out, and the centre too.", "Densities of states are of both spins, and are converged to about 5%, except beside narrow peaks and in dips. Those at the Fermi level are averaged over about 0.1 eV, so beside a steep edge they take in its tail.", "The rest of the states lies in shells that aren't named, such as most elements' outer s, or in no orbital, as between the atoms. Most metals' empty p shells aren't projected on, so their neighbours' counts and shares take in part of that weight.", "These states are calculated without spin–orbit coupling, which would split Te 5p.", "The remaining notes are on the crystal's structure and ground state.", "r²SCAN+rVV10 can give a metal moments that are too large, or that the real one lacks, and can choose the wrong order."], "structure": {"cell": {"a": 13.456, "b": 3.717, "c": 6.79, "beta": 117.93}, "sites": [["Ni", "2a", 0, 0, 0], ["V", "2d", 0, 0.5, 0.5], ["Te", "4i", 0.1263, 0, 0.8005], ["Te", "4i", 0.3815, 0, 0.7316]], "relaxed_in": "r²SCAN+rVV10", "starting_structure": "a calculated one from the Alexandria database"}, "values": {"filled_shells": {"Ni 3d": {"electrons_per_atom": 8.8, "centre_eV": -2.46, "lower_mark_eV": -3.8, "upper_mark_eV": -1.3}, "V 3d": {"electrons_per_atom": 3.9, "centre_eV": -1.51, "lower_mark_eV": -4.3, "upper_mark_eV": -0.3}, "Te 5s": {"electrons_per_atom": 1.9, "centre_eV": -11.29, "lower_mark_eV": -12.5, "upper_mark_eV": -8.1}, "Te 5p": {"electrons_per_atom": 4.3, "centre_eV": -2.97, "lower_mark_eV": -5.1, "upper_mark_eV": -0.8}}, "states_at_the_fermi_level_per_eV_per_atom": 0.39, "mean_states_per_eV_per_atom_in_ranges_from_the_fermi_level": {"−1.5 to 0 eV": 0.81, "−0.3 to 0 eV": 0.59, "0 to 0.3 eV": 0.35, "0 to 1.5 eV": 0.62}, "shares_at_the_fermi_level_percent": {"Te 5p": 60, "V 3d": 25, "Ni 3d": 9, "Te 5s": 2, "the rest": 4}, "states_at_the_fermi_level_per_eV_per_atom_of_its_element": {"Ni 3d": 0.22, "V 3d": 0.6, "Te 5s": 0.01, "Te 5p": 0.36}}, "ground_state": {"method": "r²SCAN+rVV10", "program": "our DFT code", "energy_above_hull_meV_per_atom": 96, "magnetic_order": "antiferromagnetic"}, "notes_on_the_results": {"notes": ["Within 1.5 eV of the Fermi level the density of states, per eV and atom and averaged over about 0.1 eV, is highest (1.18) at −1.40 eV. Within 1.5 eV of the Fermi level it is lowest (0.34) at +0.10 eV."]}, "run_times": {"this_property": ["Our DFT code, r²SCAN+rVV10 single point with density of states (12 atoms, 10×10×10 k-mesh, 19×19×19 k-mesh for the density of states, spin-polarised): 7.6 min on 16 vCPUs (AMD EPYC)."]}}